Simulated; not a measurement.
{"formula": "BiB3O6", "space_group": "C2", "property": "infrared spectrum", "method": {"name": "r²SCAN, from the harmonic vibrations at Γ and the Born charges", "program": "dft", "known_error": "In our tests of r²SCAN on 200 measured infrared and Raman lines of 41 crystals, half of the frequencies were within 1.6% and nine in ten within 7%, soft ones worst, but no intensity was compared with a measurement."}, "notes": ["By symmetry, the optical modes are 13A + 14B, seen in both Raman and infrared spectra.", "Only a few kinds of bond are examined in naming a mode's motion, so it may also stretch others.", "The lines are at their harmonic, transverse frequencies. Stability away from Γ wasn't calculated. Intensities are areas, averaged over directions and for a mole of the formula as it's written. A relative one has the largest as 100. Brackets give the direction of the field that is absorbed. Only the main shares of the kinetic energy are given.", "r²SCAN can greatly overstate the polar distortion of a salt of Pb or Bi, and the frequencies and the static permittivity may then be well off.", "The values leave out spin–orbit coupling.", "The remaining notes are on the crystal's structure and ground state.", "A real form can lie above another if it is made at high pressure or temperature. DFT can also misrank two forms, as r²SCAN puts rutile above anatase, and hcp Co above bcc.", "With spin–orbit coupling a gap in r²SCAN is usually too narrow, so it needn't be nearer the real one than the gap without."], "structure": {"cell": {"a": 7.09, "b": 5.079, "c": 6.546, "beta": 105.24}, "sites": [["Bi", "2a", 0, 0, 0], ["B", "2b", 0, 0.7148, 0.5], ["B", "4c", 0.2485, 0.5587, 0.3051], ["O", "4c", 0.0928, 0.8897, 0.6829], ["O", "4c", 0.1478, 0.5491, 0.4519], ["O", "4c", 0.2084, 0.7034, 0.1227]], "relaxed_in": "r²SCAN", "starting_structure": "a measured one from the Crystallography Open Database"}, "values": {"infrared_active_lines": 27, "strongest_line_cm-1": 1388, "its_intensity_km_per_mol": 2759, "total_intensity_km_per_mol": 10564, "highest_polar_longitudinal_frequency_cm-1": 1526, "lines": [{"frequency_cm-1": 134, "symmetry": "B (⊥ b)", "relative_intensity": 5, "raman_active": true, "kinetic_energy": "O 54%, Bi 31%"}, {"frequency_cm-1": 140, "symmetry": "B (⊥ b)", "relative_intensity": 4, "raman_active": true, "kinetic_energy": "O 78%"}, {"frequency_cm-1": 165, "symmetry": "A (∥ b)", "relative_intensity": 0, "raman_active": true, "kinetic_energy": "O 81%"}, {"frequency_cm-1": 169, "symmetry": "B (⊥ b)", "relative_intensity": 8, "raman_active": true, "kinetic_energy": "O 60%, Bi 30%"}, {"frequency_cm-1": 190, "symmetry": "B (⊥ b)", "relative_intensity": 0, "raman_active": true, "kinetic_energy": "O 99%"}, {"frequency_cm-1": 195, "symmetry": "A (∥ b)", "relative_intensity": 2, "raman_active": true, "kinetic_energy": "O 65%, Bi 24%"}, {"frequency_cm-1": 269, "symmetry": "A (∥ b)", "relative_intensity": 0, "raman_active": true, "kinetic_energy": "O 86%"}, {"frequency_cm-1": 313, "symmetry": "B (⊥ b)", "relative_intensity": 0, "raman_active": true, "kinetic_energy": "O 84%, B 15%"}, {"frequency_cm-1": 366, "symmetry": "A (∥ b)", "relative_intensity": 2, "raman_active": true, "kinetic_energy": "O 88%"}, {"frequency_cm-1": 390, "symmetry": "A (∥ b)", "relative_intensity": 0, "raman_active": true, "kinetic_energy": "O 92%"}, {"frequency_cm-1": 429, "symmetry": "B (⊥ b)", "relative_intensity": 11, "raman_active": true, "kinetic_energy": "O 91%"}, {"frequency_cm-1": 569, "symmetry": "A (∥ b)", "relative_intensity": 7, "raman_active": true, "kinetic_energy": "O 84%"}, {"frequency_cm-1": 647, "symmetry": "B (⊥ b)", "relative_intensity": 3, "raman_active": true, "kinetic_energy": "B 67%, O 33%"}, {"frequency_cm-1": 653, "symmetry": "A (∥ b)", "relative_intensity": 2, "raman_active": true, "kinetic_energy": "B 77%, O 23%"}, {"frequency_cm-1": 665, "symmetry": "A (∥ b)", "relative_intensity": 0, "raman_active": true, "kinetic_energy": "O 83%, B 16%"}, {"frequency_cm-1": 668, "symmetry": "B (⊥ b)", "relative_intensity": 9, "raman_active": true, "kinetic_energy": "O 74%, B 26%"}, {"frequency_cm-1": 709, "symmetry": "B (⊥ b)", "relative_intensity": 20, "raman_active": true, "kinetic_energy": "O 62%, B 38%"}, {"frequency_cm-1": 731, "symmetry": "A (∥ b)", "relative_intensity": 13, "raman_active": true, "kinetic_energy": "O 75%, B 25%"}, {"frequency_cm-1": 831, "symmetry": "B (⊥ b)", "relative_intensity": 44, "raman_active": true, "kinetic_energy": "B 57%, O 43%", "motion": "stretches B–O"}, {"frequency_cm-1": 947, "symmetry": "B (⊥ b)", "relative_intensity": 18, "raman_active": true, "kinetic_energy": "O 58%, B 41%", "motion": "stretches B–O"}, {"frequency_cm-1": 952, "symmetry": "A (∥ b)", "relative_intensity": 24, "raman_active": true, "kinetic_energy": "B 55%, O 45%", "motion": "stretches B–O"}, {"frequency_cm-1": 1073, "symmetry": "A (∥ b)", "relative_intensity": 4, "raman_active": true, "kinetic_energy": "O 88%", "motion": "stretches B–O"}, {"frequency_cm-1": 1103, "symmetry": "B (⊥ b)", "relative_intensity": 17, "raman_active": true, "kinetic_energy": "B 53%, O 47%", "motion": "stretches B–O"}, {"frequency_cm-1": 1205, "symmetry": "B (⊥ b)", "relative_intensity": 49, "raman_active": true, "kinetic_energy": "B 68%, O 32%", "motion": "stretches B–O"}, {"frequency_cm-1": 1219, "symmetry": "A (∥ b)", "relative_intensity": 38, "raman_active": true, "kinetic_energy": "B 71%, O 29%", "motion": "stretches B–O"}, {"frequency_cm-1": 1388, "symmetry": "B (⊥ b)", "relative_intensity": 100, "raman_active": true, "kinetic_energy": "B 72%, O 28%", "motion": "stretches B–O"}, {"frequency_cm-1": 1476, "symmetry": "A (∥ b)", "relative_intensity": 4, "raman_active": true, "kinetic_energy": "B 68%, O 32%", "motion": "stretches B–O"}]}, "ground_state": {"method": "r²SCAN", "program": "dft", "energy_above_hull_meV_per_atom": 12, "magnetic_order": "none"}, "notes_on_the_results": {"notes": ["The Born charges, as means over directions and each element's atoms, are 4.10 for Bi, 2.43 for B and −1.90 for O. A line's dipole needn't follow from the mean Born charges, since their principal values run from 3.46 to 5.25 for Bi, from 0.92 to 3.19 for B and from −3.24 to −0.73 for O.", "The remaining notes are on the crystal's structure and ground state.", "The crystal lies 12 meV per atom above another structure of this formula, one from the Materials Project in space group Pca2_1.", "Without spin–orbit coupling, a wide gap in r²SCAN of an oxide of Bi is typically within about 10% of the measured edge of absorption."]}, "run_times": {"this_property": ["r²SCAN DFPT Γ-point phonons, permittivity and Born charges with their ground state (10 atoms, 96 k-points, further k-points of its own for the field's response): 63 s on 4 vCPUs (Intel Xeon)."]}}